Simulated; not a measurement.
{"formula": "KBiBeF6", "space_group": "P2_1/m", "property": "refractive index and optical absorption", "method": {"name": "r²SCAN with spin–orbit coupling, by independent particles, with the shift that would give HSE06's gap without the coupling, and without excitons, local fields or phonons", "program": "dft", "known_error": "In our tests it missed 15 measured gaps of compounds of Tl, Pb or Bi by 0.4 eV on average, mostly too low, and eight refractive indices were 4% too high."}, "notes": ["Each transition is smeared by 0.1 eV, which limits how well an onset is placed.", "The remaining notes are on the crystal's structure and ground state.", "Without spin–orbit coupling, the gap in r²SCAN of a compound of Pb, Bi or Po can be far wider than the real one, as it is in PbTe and Bi₂Te₃.", "With spin–orbit coupling a gap in r²SCAN is usually too narrow, so it needn't be nearer the real one than the gap without."], "values": {"refractive_index_at_long_wavelengths": 1.6, "electronic_permittivity": 2.55, "refractive_index_at_589_nm": 1.62, "refractive_index_at_589_nm_by_polarisation": {"perpendicular to the ab plane": 1.61, "along a": 1.61, "along b": 1.63}, "birefringence_at_long_wavelengths": 0.019, "birefringence_at_589_nm": 0.02, "abbe_number": 43, "onset_of_direct_absorption_at_1_per_μm_eV": 5.91, "onset_above_band_gap_eV": 0.05, "onset_of_direct_absorption_at_10_per_μm_eV": 6.01, "direct_absorption_at_589_nm_per_μm": 0, "efficiency_of_an_ideal_solar_cell_0.5_μm_thick_by_direct_absorption_percent": 0.0}, "structure": {"cell": {"a": 6.366, "b": 6.04, "c": 7.019, "beta": 112.47}, "sites": [["K", "2e", 0.0643, 0.25, 0.2053], ["Bi", "2e", 0.3871, 0.25, 0.8162], ["Be", "2e", 0.7623, 0.25, 0.5331], ["F", "2e", 0.5327, 0.25, 0.5598], ["F", "2e", 0.9665, 0.25, 0.7429], ["F", "4f", 0.2224, 0.5446, 0.5942], ["F", "4f", 0.3147, 0.5057, 0.045]], "relaxed_in": "r²SCAN", "starting_structure": "a guess, made by putting other elements into another crystal's structure, and relaxing or resizing it with learned potentials"}, "ground_state": {"method": "r²SCAN", "program": "dft", "energy_above_hull_meV_per_atom": 0, "magnetic_order": "none"}, "notes_on_the_results": {"notes": ["Every transition is moved up by 0.89 eV, which without the coupling would make the least direct gap 7.04 eV, as in HSE06. The coupling narrows r²SCAN's least direct gap by 1.13 eV, to 5.02 eV, which the shift makes 5.91 eV. It narrows r²SCAN's band gap by 1.07 eV, and the same change turns the 6.93 eV in HSE06 into 5.86 eV.", "The polarisations' onsets lie close together: their spread, from where one reaches 1 per μm to where all do, is 0.02 eV.", "Up to 13 eV, the mean ε₂, smoothed by 0.1 eV, has peaks of 3.1 at 6.2 eV, 3.6 at 8.4 eV, 2.6 at 9.5 eV and 1.6 at 10.8 eV.", "Without the coupling, by the same functional and shift, absorption would reach 1 per μm at 7.04 eV, which is 0.11 eV above its band gap of 6.93 eV; the spread between polarisations would be 0.11 eV; the index at 589 nm would be 1.59; the Abbe number would be 53.5; a film's efficiency would be 0.0%."]}, "run_times": {"this_property": ["r²SCAN single point (18 atoms, 36 k-points): 9 s on 4 vCPUs (Intel Xeon).", "HSE06 single point with band energies (18 atoms, 3×3×3 k-mesh, bands at 11 k-points): 13 s on 16 vCPUs (AMD EPYC).", "r²SCAN+SOC single point with band energies (18 atoms, 36 k-points, with a search for the band edges over many further k-points): 9 s on 16 vCPUs (AMD EPYC).", "r²SCAN+SOC single point with independent-particle optics (18 atoms, 48 k-points, 1,296-point k-mesh for the optics, 252 bands): 13 min on 16 vCPUs (Intel Xeon).", "r²SCAN single point with independent-particle optics (18 atoms, 48 k-points, 1,296-point k-mesh for the optics, 126 bands): 66 s on 16 vCPUs (Intel Xeon).", "r²SCAN single point with independent-particle optics (18 atoms, 72 k-points, 36-point k-mesh for the optics, 126 bands, k·p interpolation between the k-points): 55 s on 4 vCPUs (Intel Xeon).", "Together these used 3.8 vCPU-hours."]}}